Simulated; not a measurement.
{"film": "amorphous InGaZnO₄ (cooled at 3 K/ps)", "defect": "an oxygen vacancy", "method": "Plane-wave PAW DFT in VASP 6.6.1, with the potentials In_d, Ga_d_GW, Zn, O and H, at 450 eV, in a periodic amorphous cell of about 72 metal atoms, made self-consistent at the one k-point (¼, ¼, ¼). Each run begins with a rough one in PBEsol, which in a charged cell gives a BRMIX warning, as it starts from neutral atoms. Every run is a single point at a structure that r²SCAN relaxed in our DFT code, in a cell that a learned potential had quenched. A defect's structure is a minimum from a search about one site. It needn't be the lowest there, nor its charge the stable one. The cell has one defect for about 100 O, and a uniform background cancels any charge. Its O are matched to the perfect film's by the least movement, which also names any vacant site, and a distance from the defect is from the nearest of that site and its H. r²SCAN and LAK are meta-GGAs, and HSE06 is a screened hybrid. A shift is a core electron's binding energy, as XPS sees it, less its element's mean in the perfect cell. An initial-state shift has no hole, and is that of the depth of r²SCAN's 1s level, for the metals too. A shift with the hole comes from the cost in total energy of taking an electron from one atom's O 1s, In 3d, Ga 2p or Zn 2p shell and out of the cell, while the valence electrons relax, without spin, and the atoms and the other core electrons are held. That cost less the 1s level's depth is set against its mean over eight O, or two atoms of that metal, drawn at random from the perfect cell, and the difference is added to the initial-state shift. A defect's cell is aligned with the perfect one on the levels of the half of the atoms that lie furthest from the defect. The atoms described are any hydroxyl's O, the nearest metal to any H on metal and, where electrons are trapped, the nearby metal or pair of metals whose spheres gain most s electrons in r²SCAN. Beside an H, those must also match the metals that hold the electrons in our DFT code. If that leaves no O or no metal, the most changed one is added, which is that within 4 Å whose 1s level the defect moves most, up or down. In, Ga and Zn count as bonded to O within 2.65, 2.35 and 2.5 Å, and to H within 2.45, 2.2 and 2.25, and H to O within 1.3.", "film's_making": "The film is modelled by 8 cubic, periodic and stoichiometric cells of 168 atoms, with no surface and no hydrogen of their own. A learned potential cooled each from a melt, at 3 K/ps from 1,900 to 700 K, at no pressure. r²SCAN relaxed the cells to zero pressure, though a cube keeps a shear stress of about 1 GPa, and aged them: it put a vacancy (neutral, and +2) or a proton at each O, or a hydride beside each metal atom, relaxed, undid that and relaxed again, and kept any form that was over 0.04 eV lower with no O–O or metal–metal bond. A wider search can still find lower ones. A sputtered or ALD film isn't made so, and its structure may differ.", "known_errors": "An initial-state shift can have the wrong sign beside a defect: in our first 450 or so defects, r²SCAN's hole added 0.4 to 1.0 eV at a hydroxyl, and took 0.3 to 1.0 eV from a metal with trapped electrons, 0.2 ± 0.1 from a hydride's metal and 0.1 ± 0.2 from an O beside a vacancy. Beside a charged defect that was alone, with no free carriers, the shifts would be roughly 0.2 eV higher for each positive charge and lower for each negative one, which can be 100% of them, and that isn't added. The few drawn atoms leave the zero of the shifts with a hole unsure by about 0.04 eV, or 8% of a shift of 0.5 eV. In five defects' cells, a cutoff of 600 eV or four k-points moved r²SCAN's shifts by at most 0.01 eV, or 2% of their mean size. Between gases, such shifts were within about 5% of those of PySCF with all electrons, though each metal had only two or three gases. No larger cell was tried, and no second code has repeated a film.", "lab_check": "Against hydroxyls' measured O 1s shifts in eight crystalline hydroxides and oxyhydroxides, r²SCAN's were 14% (0.16 eV) off on average, mostly too small, which passes our bar of 25%. LAK's and HSE06's were 12% off. In amorphous InGaZnO₄, ZnGa₂O₄ and ZnAl₂O₄, seven separations of O 1s from a metal's line, less the same in that metal's own oxide, were 92% (0.23 eV) off in r²SCAN, which misses that bar, though the sources themselves scatter by 0.1 to 0.3 eV. The shifts of metal–metal bonds in GaSe and InSe had the right sign and were 33% too small, but are too few for a test. No shift at a vacancy or a hydride was checked.", "series": "XPS shifts: oxygen vacancies in amorphous InGaZnO₄ (cooled at 3 K/ps)", "cell": {"name": "cell 1, site 114", "atoms_with_no_defect": "In24 Ga24 Zn24 O96", "side_Å": 12.86, "film's_density_g/cm³": 5.88}, "charge": "+2", "metals_about_the_vacant_site_in_the_perfect_film": "InGa2Zn", "atoms_within_4_Å_of_the_defect_or_described_below,_by_their_numbers_in_this_cell,_xyz_in_Å": "the vacant site: 0.00 0.00 0.00; In 5: -0.31 -1.69 1.43; Zn 69: -0.67 -1.14 -1.98; O 122: -1.69 -0.23 1.81; Ga 44: -1.43 1.53 1.41; O 157: 0.81 0.37 -2.53; O 113: -1.30 2.36 -0.24; O 145: -1.46 -2.26 -0.36; Ga 33: 2.33 0.65 -1.46; O 87: 1.41 -0.75 2.40; O 109: 1.71 2.26 -0.81; In 15: -0.78 2.01 -2.19; O 163: 3.02 -0.55 -0.25; O 101: 0.01 2.16 2.31; O 160: 1.31 -2.81 0.67; O 152: -1.79 0.18 -2.69; Zn 63: 1.66 1.14 2.79; Ga 29: 2.82 -1.51 1.37; O 148: 0.35 -2.65 -2.48; In 21: 0.06 -3.90 -0.78", "about_this_form": ["A wider search in r²SCAN has since found a lower form at this site and charge."], "atoms": [{"line": "O 1s of atom 157", "is": "the most changed O within 4 Å", "neighbours_(and_how_many_O_each_metal_has)": "Ga at 1.88 Å (4 O), Ga at 1.94 Å (4 O), Zn at 2.18 Å (4 O), In at 2.31 Å (5 O)", "from_the_defect_Å": 2.68, "in_the_perfect_film": "Ga at 1.88 Å (4 O), Ga at 1.90 Å (4 O), In at 2.24 Å (5 O), Zn at 2.45 Å (5 O)", "moved_from_there_Å": 0.21, "initial-state_shift_in_r²SCAN_eV": 0.6, "of_which_the_change_from_the_perfect_film_eV": 0.63, "shift_with_the_hole_eV": {"r²SCAN": 0.52, "LAK": 0.53, "HSE06": 0.56}}, {"line": "Zn 2p of atom 69", "is": "the most changed metal within 4 Å", "neighbours": "O at 1.87, 1.89, 2.13 and 2.18 Å; nearest metal Zn at 2.85 Å", "from_the_defect_Å": 2.38, "in_the_perfect_film": "O at 1.91, 1.98, 2.07, 2.07 and 2.45 Å; nearest metal Ga at 2.94 Å", "moved_from_there_Å": 0.38, "initial-state_shift_in_r²SCAN_eV": 0.73, "of_which_the_change_from_the_perfect_film_eV": 0.74, "shift_with_the_hole_eV": {"r²SCAN": 0.54, "LAK": 0.55, "HSE06": 0.56}}], "other_atoms_within_4_Å": {"columns": "the atom (and its neighbours), its distance from the defect in Å, its initial-state shift in r²SCAN, and the change in that from the perfect film, in eV", "rows": ["In 5 (5 O, was 6 O) 2.24 0.19 0.64", "O 122 (In2Ga, was In2GaZn) 2.49 0.24 0.46", "Ga 44 (4 O, was 5 O) 2.53 -0.12 -0.01", "O 113 (InGaZn, was InGaZn2) 2.71 0.23 0.20", "O 145 (In2GaZn) 2.72 0.55 0.42", "Ga 33 (4 O) 2.83 0.15 0.18", "O 87 (InGaZn2) 2.88 0.73 0.28", "O 109 (In2Ga) 2.95 -0.55 0.10", "In 15 (5 O) 3.08 0.12 0.22", "O 163 (Ga2Zn) 3.08 0.42 0.04", "O 101 (Ga2Zn) 3.16 0.35 0.17", "O 160 (In2GaZn) 3.17 0.12 0.29", "O 152 (InGaZn) 3.24 -0.02 0.21", "Zn 63 (4 O) 3.44 0.20 -0.02", "Ga 29 (5 O) 3.48 0.37 0.11", "O 148 (InZn3) 3.65 0.03 0.13", "In 21 (6 O) 3.98 -0.41 0.09"]}, "initial-state_shifts_in_r²SCAN_of_the_cell's_95_O": {"mean_change_from_the_perfect_film_of_the_11_within_4_Å_eV": 0.27, "greatest_eV": {"here": 0.87, "at_the_same_sites_in_the_perfect_film": 0.87}, "number_over_+0.8_eV": {"here": 1, "at_the_same_sites_in_the_perfect_film": 1}}, "rough_addition_to_the_shifts_beside_the_defect_if_it_were_alone,_with_no_background_or_free_carriers,_as_a_point_charge_in_the_film's_calculated_static_permittivity_eV": 0.41, "mean_seconds_for_one_hole_on_16_vCPUs,_with_the_last_two_starting_from_r²SCAN's_orbitals": {"the start in PBEsol": 558, "r²SCAN": 858, "LAK": 840, "HSE06": 3638}, "run_times": ["r²SCAN ground state, with core levels and field gradients, in VASP, 2 runs (167 to 168 atoms): 471 to 1,144 s each on 16 vCPUs (Intel Xeon).", "single points with a core hole in r²SCAN, then LAK, then HSE06, in VASP, 2 runs (167 atoms): 5,470 to 6,323 s each on 16 vCPUs (Intel Xeon).", "LAK ground state, with core levels and field gradients, in VASP (167 atoms): 740 s on 16 vCPUs (Intel Xeon).", "HSE06 ground state, with core levels and field gradients, in VASP (167 atoms): 3,043 s on 16 vCPUs (Intel Xeon)."]}